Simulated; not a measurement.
{"formula": "MnPd14Ga", "space_group": "P4/mmm", "property": "altermagnetism and spin splitting", "method": {"name": "r²SCAN", "program": "dft", "known_error": "Its classing of a given order agreed with a second analysis for all 137 antiferromagnets in our tests, so it is as sure as the calculated order and structure."}, "notes": ["The remaining notes are on the crystal's structure and ground state.", "r²SCAN can give a metal moments that are too large, or that the real one lacks, and can choose the wrong order."], "values": {"is_altermagnet": false, "largest_spin_moment_within_a_sphere_μB": 4.19}, "structure": {"cell": {"a": 5.533, "c": 7.752}, "sites": [["Mn", "1a", 0, 0, 0], ["Pd", "1b", 0, 0, 0.5], ["Pd", "1d", 0.5, 0.5, 0.5], ["Pd", "2e", 0, 0.5, 0.5], ["Pd", "2f", 0, 0.5, 0], ["Pd", "8r", 0.251, 0.251, 0.2443], ["Ga", "1c", 0.5, 0.5, 0]], "relaxed_in": "r²SCAN", "starting_structure": "a calculated one from the Alexandria database"}, "ground_state": {"method": "r²SCAN", "program": "dft", "energy_above_hull_meV_per_atom": 12, "magnetic_order": "antiferromagnetic"}, "notes_on_the_results": {"notes": ["In the calculated order, spins are parallel out to 5.53 Å, and opposed in all of the Mn–Mn pairs at 7.75 Å and in none at 7.82 Å. The real crystal's pattern can be another.", "It isn't an altermagnet, since a translation takes one spin's atoms to the other's, which makes the two spins' bands the same at every k-point. None of the orders that were searched is one."]}}